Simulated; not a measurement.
{"formula": "Sr2CuO2Br2", "space_group": "I4/mmm", "property": "the electronic and static permittivities, Born charges and optical vibrations at Γ", "method": {"name": "the dielectric response, starting from the crystal as relaxed in r²SCANh", "program": "our DFT code", "run_in": "r²SCAN+rVV10, with HSE06's ε∞", "as_run": ["A magnet's response isn't set up here in r²SCANh, so the crystal was relaxed again in r²SCAN+rVV10. Its cell is then 4.2% smaller, and its gap on the k-mesh is 0.67 eV."], "in_general": "Perturbation theory gives the electronic permittivity and, except in most magnets, the Born charges. Where it can't take the ground state's functional, another stands in. Harmonic vibrations give the ions' part. Against measurements, r²SCAN's electronic permittivity was typically 5% off (HSE06's 2%), at worst 31% high or 66% low, and the top frequency 3%. Across 120 crystals, r²SCAN's static permittivity was typically 4% off below 20, and 21% above. Our DFT code gives the electrons' response and force constants. A repeat uses VASP. Our own scripts take slopes where runs give only forces or Berry phases, impose symmetry and sum rules, find the modes, and apply Gonze and Lee's formulas.", "caveats": ["Our DFT code calculated the vibrations at Γ and the Born charges in r²SCAN+rVV10, from the forces and the Berry phases with atoms moved, for the relaxed crystal, in its magnetic order and averaged over that order's domains. Perturbation theory here doesn't take that functional with spin, so the electronic permittivity is HSE06's, on the same structure. In our tests HSE06's electronic permittivity was 5% below the measured one in MnO, and 7 to 25% below PBEsol+U's in four oxides."]}, "notes": ["Our DFT code calculated the vibrations at Γ and the Born charges in r²SCAN+rVV10, from the forces and the Berry phases with atoms moved, for the relaxed crystal, in its magnetic order and averaged over that order's domains. Perturbation theory here doesn't take that functional with spin, so the electronic permittivity is HSE06's, on the same structure. In our tests HSE06's electronic permittivity was 5% below the measured one in MnO, and 7 to 25% below PBEsol+U's in four oxides."], "structure": {"cell": {"a": 3.971, "c": 17.977}, "sites": [["Sr", "4e", 0, 0, 0.4073], ["Cu", "2a", 0, 0, 0], ["O", "4c", 0, 0.5, 0], ["Br", "4e", 0, 0, 0.1723]], "relaxed_in": "r²SCANh", "starting_structure": "a calculated one from the Materials Project"}, "values": {"electronic_permittivity": "3.97 (in HSE06, on the structure from r²SCAN+rVV10)", "static_permittivity": 8.7, "refractive_index": "1.993 (in HSE06, on the structure from r²SCAN+rVV10)", "birefringence": "0.122 (in HSE06, on the structure from r²SCAN+rVV10)", "lowest_optical_vibration_at_Γ_in_cm⁻¹": "77 (in r²SCAN+rVV10)", "highest_vibration_at_Γ_without_the_longitudinal_shift_in_cm⁻¹": "498 (in r²SCAN+rVV10)", "highest_vibration_at_Γ_with_the_longitudinal_shift_in_cm⁻¹": 554}, "notes_on_the_results": {"notes": ["A magnet's response isn't set up here in r²SCANh, so the crystal was relaxed again in r²SCAN+rVV10. Its cell is then 4.2% smaller, and its gap on the k-mesh is 0.67 eV.", "Electronic permittivity ε∞, with the ions held: 4.13 in the plane of a and b and 3.65 along c, with a mean of 3.97. Well below the gap and above the vibrations, the mean gives a refractive index of 1.993, and the birefringence is 0.122, with the lower index for a field along c.", "Born charges in e, as means over directions: Sr +2.44, Cu +2.06 (principal values +1.06, +2.56 and +2.56), O −2.23 (principal values −3.16, −1.88 and −1.65), Br −1.24.", "Static permittivity, with the ions free and the cell held: 8.81 in the plane of a and b and 8.34 along c, with a mean of 8.65. Of the 4.68 that the ions add to the mean, 1.15 comes from the vibration at 170 cm⁻¹ (kinetic energy 49% Sr and 38% Cu), 1.07 from that at 107 cm⁻¹ (62% Br, 22% Sr and 14% Cu) and 0.98 from that at 339 cm⁻¹ (85% O and 14% Cu). The polar vibrations' mean frequency, weighted by what each adds and taken over inverse squares, is 155 cm⁻¹.", "Optical vibrations at Γ, without the longitudinal shift, in cm⁻¹: 77 (×2), 107*, 111* (×2), 113, 143 (×2), 144*, 170* (×2), 202, 251, 339* (×2), 365*, 498* (×2). Those marked * are infrared-active. The lowest one's kinetic energy is 59% Br and 41% Sr, and the highest one's 91% O. With the field that a long polar wave brings, the highest frequency in any direction is 554 cm⁻¹.", "For comparison, the crystal was relaxed again and calculated wholly in PBEsol, with a U of 7 eV on Cu, without dispersion forces. Its volume there is 0.1% smaller. That gives a mean electronic permittivity of 5.35 and a static one of 10.5, with the lowest vibration at 71 cm⁻¹."]}, "run_times": {"this_calculation": ["Our DFT code, r²SCAN+rVV10 single point (14 atoms, 36 k-points, spin-polarised): 16 s on 4 vCPUs (AMD EPYC).", "Our DFT code, r²SCAN+rVV10 single point (14 atoms, 192 k-points, spin-polarised): 16 s on 16 vCPUs (AMD EPYC).", "Our DFT code, r²SCAN+rVV10 relaxation, 2 runs (14 atoms, spin-polarised): 20 s (189 k-points, 2 steps) and 64 s (75 k-points, 11 steps) on 16 vCPUs (AMD EPYC).", "Our DFT code, r²SCAN+rVV10 single point with band energies, 2 runs (14 atoms, 189 k-points, spin-polarised): 21 s (bands at 101 k-points) and 35 s (bands at 40 k-points) on 16 vCPUs.", "Our DFT code, r²SCAN+rVV10 finite-difference Γ-point phonons with their ground state (14 atoms, 120 k-points, spin-polarised): 18 min on 16 vCPUs (AMD EPYC).", "Our DFT code, r²SCAN+rVV10 single point with Berry-phase polarisation, 11 runs (14 atoms, 7×7×7 k-mesh, spin-polarised): 74 s to 3.5 min each on 16 vCPUs, summing to 28 min.", "Our DFT code, HSE06 single point (14 atoms, 36 k-points, spin-polarised): 91 s on 16 vCPUs (AMD EPYC).", "Our DFT code, HSE06 DFPT permittivity and Born charges with their ground state (14 atoms, 36 k-points, spin-polarised): 6.7 min on 32 vCPUs (AMD EPYC).", "Our DFT code, PBEsol+U single point, 5 runs (14 atoms, spin-polarised): from 8 s (24 k-points, light settings) to 84 s (192 k-points) on 4 vCPUs (Intel Xeon), summing to 2.3 min.", "Our DFT code, PBEsol+U search for the lowest filling of the orbitals, 2 runs (14 atoms, 15 k-points, spin-polarised, light settings): 7 to 8 s each on 4 vCPUs (Intel Xeon).", "Our DFT code, PBEsol+U relaxation, 2 runs (14 atoms, spin-polarised): 29 s (189 k-points, 2 steps) and 52 s (75 k-points, 8 steps) on 16 vCPUs (Intel Xeon).", "Our DFT code, PBEsol+U single point with band energies, 2 runs (14 atoms, 189 k-points, spin-polarised): 34 s (bands at 35 k-points) and 50 s (bands at 101 k-points) on 16 vCPUs (Intel Xeon).", "Our DFT code, PBEsol+U DFPT Γ-point phonons, permittivity and Born charges with their ground state (14 atoms, 120 k-points, 640-point k-mesh for the field's response in a reduced basis, spin-polarised): 27 min on 16 vCPUs (Intel Xeon).", "Together these used 25 vCPU-hours."]}}